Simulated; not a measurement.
{"formula": "ScTiSb", "space_group": "I4/mmm", "property": "electric field gradients and quadrupole couplings", "method": {"name": "r²SCAN", "program": "dft", "known_error": "In our tests on 74 crystals, none a known magnet or with a U, 83 quadrupole couplings lay typically 10% from the measured ones, but small ones can be far off, and in four salts with nearly degenerate d orbitals Fe's Mössbauer splittings were mostly 1.6 to 3 times too large."}, "notes": ["The gradients are for atoms at rest. Vzz is the tensor's principal value of largest size. A coupling is the size of eQVzz/h, for the isotope's tabulated quadrupole moment Q (Stone, IAEA, INDC(NDS)-0833, 2021).", "Spin–orbit coupling is left out, which can move the gradients at and beside Sb. In our tests it moved some heavy elements' by next to nothing, and Bi's in Bi₂Se₃ by over half.", "The gradients are those of the magnetic state, whose order, uneven filling of the orbitals or slight distortion can give a site a gradient or an asymmetry that the structure's symmetry forbids. Where it makes a site's atoms differ, the largest is given. An NQR line leaves out the hyperfine field of that order, which would split it.", "The remaining notes are on the crystal's structure and ground state.", "r²SCAN can give a metal moments that are too large, or that the real one lacks, and can choose the wrong order."], "caution": "Some of these results are doubtful; see the notes after them.", "values": {"sites": {"Sc": {"Vzz_1e21_V_per_m2": -2.25, "asymmetry": 0.01, "isotope": "45Sc", "quadrupole_coupling_size_MHz": 12.0, "highest_NQR_line_MHz": 2.57}, "Ti": {"Vzz_1e21_V_per_m2": -3.05, "asymmetry": 0.27, "isotope": "49Ti", "quadrupole_coupling_size_MHz": 18.2, "highest_NQR_line_MHz": 3.88}, "Sb": {"Vzz_1e21_V_per_m2": 1.16, "asymmetry": 0.89, "Vzz_axis": "along c (towards a neighbouring Sc)", "isotope": "121Sb", "quadrupole_coupling_size_MHz": 15.2, "highest_NQR_line_MHz": 4.09}}}, "structure": {"cell": {"a": 4.086, "c": 15.28}, "sites": [["Sc", "4e", 0, 0, 0.1715], ["Ti", "4c", 0, 0.5, 0], ["Sb", "4e", 0, 0, 0.365]], "relaxed_in": "r²SCAN", "starting_structure": "a calculated one from the Open Quantum Materials Database"}, "ground_state": {"method": "r²SCAN", "program": "dft", "energy_above_hull_meV_per_atom": 10, "magnetic_order": "antiferromagnetic"}, "notes_on_the_results": {"notes": ["By Löwdin's projections, Sb's p orbital along the axis of Vzz holds 1.36 electrons, and the two across it 1.35 each on average. These counts move charge from anions to cations, so they compare only between sites with like neighbours, and to about 0.03 electron. In our tests an imbalance of under 0.2 electron followed the gradient poorly.", "At Sc and Ti, a coarser mesh of k-points may change the gradient by up to a quarter, or by 0.04 × 10²¹ V/m² where it is small.", "Where the asymmetry is near 1, Vzz's sign and axis say little.", "The remaining notes are on the crystal's structure and ground state.", "The crystal lies 10 meV per atom above another structure of this formula, one from Alexandria in space group P4/nmm.", "In its magnetic order, a distortion strains the crystal by up to 0.3%, which is averaged out in the structure that is given."]}, "run_times": {"this_property": ["r²SCAN single point with electric field gradients, 2 runs (12 atoms, spin-polarised): 44 s (420 k-points) and 2.2 min (864 k-points) on 16 vCPUs.", "r²SCAN single point (12 atoms, 400 k-points, spin-polarised): 55 s on 16 vCPUs (AMD EPYC).", "Together these used 62 vCPU-minutes."]}}